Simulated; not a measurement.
{"formula": "Sc2MgIr4Ga", "space_group": "P4/mmm", "property": "electron–phonon coupling and superconductivity", "method": {"name": "Harmonic phonons and their coupling to the electrons by linear response in r²SCAN, without spin–orbit coupling, and then the isotropic Eliashberg equations, with an assumed μ* of 0.13, the conventional value (arXiv:cond-mat/9604124), which we take at the phonons' root mean square energy", "program": "dft", "known_error": "In our tests on 39 superconductors it gave 0.3 to 5.5 times the measured transition temperature, and typically 1.3 times, on 20 its λ was typically 1.5 times the value inferred from experiment, and a few metals that hardly superconduct, or don't, got transitions of up to 12 K."}, "notes": ["The mesh of phonons stands for a supercell 13 Å wide. The electrons' smearing of 0.4 eV, with which the phonons were calculated, can hide a weak charge-density wave. For the sums over the Fermi surface, the phonons and their coupling were interpolated onto a much denser mesh.", "Spin–orbit coupling is left out, which may matter with Ir.", "A transition temperature of zero means that none was found down to 0.1 K."], "caution": "Some of these results are doubtful; see the notes after them.", "structure": {"cell": {"a": 4.426, "c": 6.259}, "sites": [["Sc", "1a", 0, 0, 0], ["Sc", "1d", 0.5, 0.5, 0.5], ["Mg", "1b", 0, 0, 0.5], ["Ir", "4i", 0, 0.5, 0.245], ["Ga", "1c", 0.5, 0.5, 0]], "relaxed_in": "r²SCAN", "starting_structure": "a calculated one from the Open Quantum Materials Database"}, "values": {"electron_phonon_coupling_lambda": 0.15, "lambda_by_the_element_that_moves": {"Sc": 0.03, "Mg": 0.01, "Ir": 0.1, "Ga": 0.02}, "three_lowest_branches_share_of_lambda_percent": 26, "most_strongly_coupled_share_of_the_zone_that_gives_half_of_lambda_percent": 39, "superconducting_temperature_K": 0.0, "superconducting_temperature_at_other_mu_star_K": {"0.10": 0, "0.16": 0}, "superconducting_temperature_anisotropic_K": 0.0, "sommerfeld_coefficient_with_phonon_enhancement_mJ_per_K2_per_mol_of_formula_units": 6.9, "states_of_both_spins_at_fermi_level_per_eV_per_atom": 0.32, "plasma_energy_eV": 5.4, "root_mean_square_fermi_speed_1e6_m_per_s": 0.73, "coupling_weighted_logarithmic_mean_phonon_energy_meV": 16, "coupling_weighted_root_mean_square_phonon_energy_meV": 21, "lambda_times_mean_square_phonon_energy_meV2": 68, "phonon_energy_below_which_half_of_lambda_lies_meV": 14, "highest_phonon_energy_meV": 45}, "ground_state": {"method": "r²SCAN", "program": "dft", "energy_above_hull_meV_per_atom": 4, "magnetic_order": "none"}, "notes_on_the_results": {"notes": ["With an eighth of the points on the mesh for the Fermi surface, λ comes out within 1%. The full mesh's density of states is within 3% of the converged one. The phonons' own mesh wasn't refined. At q = (0.5, 0, 0), q = (0.5, 0, 0.5), q = (0.5, 0.5, 0) and q = (0.5, 0.5, 0.5) in the reciprocal axes of the cell that is given, where a distortion would double the primitive cell, the phonons are merely interpolated, so an instability there could be missed."]}, "run_times": {"this_property": ["r²SCAN single point, 2 runs (8 atoms): 5 s (72 k-points) and 14 s (720 k-points) on 4 vCPUs (Intel Xeon).", "r²SCAN relaxation (8 atoms, 294 k-points, 2 steps): 9 s on 4 vCPUs (Intel Xeon).", "r²SCAN DFPT electron–phonon coupling with its ground state, Boltzmann resistivity and Eliashberg equations (8 atoms, 486 k-points, 18-point q-mesh, 9,216-point fine k- and q-mesh): 7.3 min on 60 vCPUs (Intel Xeon).", "Together these used 7.4 vCPU-hours."]}}